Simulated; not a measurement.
{"formula": "CaNi(SeO4)2", "space_group": "R-3", "property": "orbital make-up of the electronic states", "method": {"name": "r²SCAN+U (U = 2.4 eV on Ni), with Löwdin's projections of the states", "program": "our DFT code", "known_error": "In our tests on eleven compounds of Cr to Ni, VASP's U, which acts on other orbitals than our DFT code's, gave the d states 1 to 9 points more of the valence edge, in one made the lowest empty state another band's, and moved the d states' centre up by up to 0.4 eV and the anion's p down by up to 0.6 in the five where those were compared, while another choice of orbitals often changes a share by 10 to 60% of itself."}, "notes": ["Our DFT code projects the states on free atoms' orbitals, made orthogonal by Löwdin's method, and our own script averages over energy, so counts and shares are approximate.", "A shell's centre is the mean energy of the middle 80% of its filled states, over all its element's atoms, and its marks are the means around their 10% and 90% points. Its count includes its share of the bonds, so a formally empty shell has one too.", "What a shell has below the lowest energy that is counted, as in the 2s bands of N, O and F, is left out, so its count can be short.", "Energies are from the valence-band top, and states are counted down to −12 eV. A shell may have gaps between its marks, so its centre is a mean and needn't be a level. Weight in a distant band can pull a mark far out, and the centre too.", "The U lowers the filled states of the shell that it acts on and raises the empty ones, so these figures depend on its size.", "The shares of the highest filled and the lowest empty state are means over any states that are degenerate with them. Those within 0.3 eV can differ, since a flatter band nearby can outweigh that state.", "The empty d shell of Ca is projected on for the shares, and not for the counts.", "The d shell of Ca is wide enough to take in part of the neighbours' states, so its weight in the filled states can be too high.", "These states are calculated without spin–orbit coupling, which would split Se 4p.", "The remaining notes are on the crystal's structure and ground state.", "In our tests on oxides of divalent Mn or Ni, the gap in r²SCAN with a U was mostly too narrow, by up to 1.8 eV.", "r²SCAN+U can choose the wrong magnetic order, or give one to a crystal that really has none."], "caution": "Some of these results are doubtful; see the notes after them.", "values": {"filled_shells": {"Ni 3d": {"electrons_per_atom": 8.2, "centre_eV": -2.07, "lower_mark_eV": -4.6, "upper_mark_eV": -0.4}, "Se 4p": {"electrons_per_atom": 1.4, "centre_eV": -5.64, "lower_mark_eV": -6.5, "upper_mark_eV": -3.3}, "O 2p": {"electrons_per_atom": 4.9, "centre_eV": -2.57, "lower_mark_eV": -6.3, "upper_mark_eV": -0.5}}, "shares_within_0.3_eV_of_the_valence_band_top_percent": {"O 2p": 73, "Ni 3d": 25, "Ca 3d": 1, "the rest": 2}, "shares_within_0.3_eV_of_the_conduction_band_bottom_percent": {"O 2p": 31, "Se 4p": 1, "Ca 3d": 1, "the rest": 66}, "shares_of_the_highest_filled_state_percent": {"O 2p": 77, "Ni 3d": 22, "the rest": 2}, "shares_of_the_lowest_empty_state_percent": {"O 2p": 28, "Se 4p": 1, "Ca 3d": 1, "the rest": 70}, "other_spins_edge_below_the_valence_band_top_eV": 0.21, "other_spins_edge_above_the_conduction_band_bottom_eV": 0.07, "top_and_bottom_have_opposite_spins": false}, "structure": {"cell": {"a": 4.87, "c": 21.099}, "sites": [["Ca", "3a", 0, 0, 0], ["Ni", "3b", 0, 0, 0.5], ["Se", "6c", 0, 0, 0.2465], ["O", "6c", 0, 0, 0.3246], ["O", "18f", 0.0046, 0.3282, 0.7748]], "relaxed_in": "r²SCAN+U (U = 2.4 eV on Ni)", "starting_structure": "a calculated one from the Alexandria database"}, "ground_state": {"method": "r²SCAN+U", "program": "our DFT code", "energy_above_hull_meV_per_atom": 91, "magnetic_order": "ferromagnetic", "kind_of_order_is_decided_in_this_method": false}, "notes_on_the_results": {"notes": ["The rest of the states lies in shells that aren't named, such as most elements' outer s, or in no orbital, as between the atoms. At the conduction-band bottom it is so large that the named shells are a poor description. Most metals' empty p shells aren't projected on, so their neighbours' counts and shares take in part of that weight.", "The remaining notes are on the crystal's structure and ground state.", "The magnetic order is undecided, since the lowest states are too close to rank with confidence.", "The gap depends on the order: in r²SCAN+U and on the same k-points, another state, with opposed spins and no net moment, has a gap that is 0.06 eV wider."]}, "run_times": {"this_property": ["Our DFT code, r²SCAN+U single point with density of states, 2 runs (12 atoms, 6×6×6 k-mesh, 14×14×14 k-mesh for the density of states, spin-polarised): 38 to 62 s each on 16 vCPUs (AMD EPYC).", "Of these, the runs added for the analysis of the shells (methods run: r²SCAN+U) used 10 vCPU-minutes.", "Of these, the runs added for the analysis of the band edges (methods run: r²SCAN+U) used 17 vCPU-minutes.", "A calculation may also rest on runs that weren't added for it."]}}